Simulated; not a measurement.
{"film": "amorphous InGaZnO₄ of low density (5.24 g/cm³)", "defect": "one added H", "method": "Plane-wave PAW DFT in VASP 6.6.1, with the potentials In_d, Ga_d_GW, Zn, O and H, at 450 eV, in a periodic amorphous cell of about 72 metal atoms, made self-consistent at the one k-point (¼, ¼, ¼). Each run begins with a rough one in PBEsol, which in a charged cell gives a BRMIX warning, as it starts from neutral atoms. Every run is a single point at a structure that r²SCAN relaxed in our DFT code, in a cell that a learned potential had quenched. A defect's structure is a minimum from a search about one site. It needn't be the lowest there, nor its charge the stable one. The cell has one defect for about 100 O, and a uniform background cancels any charge. Its O are matched to the perfect film's by the least movement, which also names any vacant site, and a distance from the defect is from the nearest of that site and its H. r²SCAN and LAK are meta-GGAs, and HSE06 is a screened hybrid. A shift is a core electron's binding energy, as XPS sees it, less its element's mean in the perfect cell. An initial-state shift has no hole, and is that of the depth of r²SCAN's 1s level, for the metals too. A shift with the hole comes from the cost in total energy of taking an electron from one atom's O 1s, In 3d, Ga 2p or Zn 2p shell and out of the cell, while the valence electrons relax, without spin, and the atoms and the other core electrons are held. That cost less the 1s level's depth is set against its mean over eight O, or two atoms of that metal, drawn at random from the perfect cell, and the difference is added to the initial-state shift. A defect's cell is aligned with the perfect one on the levels of the half of the atoms that lie furthest from the defect. The atoms described are any hydroxyl's O, the nearest metal to any H on metal and, where electrons are trapped, the nearby metal or pair of metals whose spheres gain most s electrons in r²SCAN. Beside an H, those must also match the metals that hold the electrons in our DFT code. If that leaves no O or no metal, the most changed one is added, which is that within 4 Å whose 1s level the defect moves most, up or down. In, Ga and Zn count as bonded to O within 2.65, 2.35 and 2.5 Å, and to H within 2.45, 2.2 and 2.25, and H to O within 1.3.", "film's_making": "The film is modelled by 8 cubic, periodic and stoichiometric cells of 168 atoms, with no surface and no hydrogen of their own. A learned potential cooled each from a melt, at 10 K/ps from 1,900 to 700 K, in a swollen box that it then released, which left it less dense, with wider voids. r²SCAN relaxed the cells to zero pressure, though a cube keeps a shear stress of about 1 GPa, and aged them: it put a vacancy (neutral, and +2) or a proton at each O, or a hydride beside each metal atom, relaxed, undid that and relaxed again, and kept any form that was over 0.04 eV lower with no O–O or metal–metal bond. A wider search can still find lower ones. A sputtered or ALD film isn't made so, and its structure may differ.", "known_errors": "An initial-state shift can have the wrong sign beside a defect: in our first 450 or so defects, r²SCAN's hole added 0.4 to 1.0 eV at a hydroxyl, and took 0.3 to 1.0 eV from a metal with trapped electrons, 0.2 ± 0.1 from a hydride's metal and 0.1 ± 0.2 from an O beside a vacancy. Beside a charged defect that was alone, with no free carriers, the shifts would be roughly 0.2 eV higher for each positive charge and lower for each negative one, which can be 100% of them, and that isn't added. The few drawn atoms leave the zero of the shifts with a hole unsure by about 0.04 eV, or 8% of a shift of 0.5 eV. In five defects' cells, a cutoff of 600 eV or four k-points moved r²SCAN's shifts by at most 0.01 eV, or 2% of their mean size. Between gases, such shifts were within about 5% of those of PySCF with all electrons, though each metal had only two or three gases. No larger cell was tried, and no second code has repeated a film.", "lab_check": "Against hydroxyls' measured O 1s shifts in eight crystalline hydroxides and oxyhydroxides, r²SCAN's were 14% (0.16 eV) off on average, mostly too small, which passes our bar of 25%. LAK's and HSE06's were 12% off. In amorphous InGaZnO₄, ZnGa₂O₄ and ZnAl₂O₄, seven separations of O 1s from a metal's line, less the same in that metal's own oxide, were 92% (0.23 eV) off in r²SCAN, which misses that bar, though the sources themselves scatter by 0.1 to 0.3 eV. The shifts of metal–metal bonds in GaSe and InSe had the right sign and were 33% too small, but are too few for a test. No shift at a vacancy or a hydride was checked.", "series": "XPS shifts: added H atoms in amorphous InGaZnO₄ of low density (5.24 g/cm³)", "cell": {"name": "cell 1, site 110", "atoms_with_no_defect": "In24 Ga24 Zn24 O96", "side_Å": 13.43, "film's_density_g/cm³": 5.24}, "charge": "+1", "hydrogen_is": "a hydroxyl", "atoms_within_4_Å_of_the_defect_or_described_below,_by_their_numbers_in_this_cell,_xyz_in_Å": "H 168: 0.00 0.00 0.00; O 143: 0.14 -0.87 -0.43; O 110: -0.10 1.58 1.22; Ga 34: 1.73 -1.54 0.32; Zn 63: -1.69 1.80 0.16; O 148: -1.50 1.23 -1.68; In 12: -0.34 -0.64 -2.53; O 150: 2.02 -0.57 1.83; Ga 29: 0.99 0.82 2.48; O 149: 2.96 -0.88 -0.88; O 144: -3.25 0.66 0.54; Zn 67: -3.11 -0.06 -1.44; O 97: -2.24 -1.36 -2.52; O 137: 1.75 -3.37 0.33; O 139: 0.10 0.09 3.86; O 132: 1.24 -1.79 -3.29", "about_this_form": ["A wider search in r²SCAN has since found a lower form at this site and charge.", "The film doesn't go back once this defect is undone, so its changes include a lasting rearrangement."], "atoms": [{"line": "O 1s of atom 143", "is": "a hydroxyl's O", "neighbours_(and_how_many_O_each_metal_has)": "Ga at 1.88 Å (4 O), In at 2.17 Å (5 O); H at 0.977 Å", "from_the_defect_Å": 0.98, "in_the_perfect_film": "Ga at 1.83 Å (4 O), Zn at 2.03 Å (4 O), In at 2.10 Å (5 O)", "moved_from_there_Å": 0.25, "initial-state_shift_in_r²SCAN_eV": 1.09, "of_which_the_change_from_the_perfect_film_eV": 1.25, "shift_with_the_hole_eV": {"r²SCAN": 1.96, "LAK": 2.09, "HSE06": 2.03}}, {"line": "In 3d of atom 12", "is": "the most changed metal within 4 Å", "neighbours": "O at 2.03, 2.08, 2.09, 2.17 and 2.36 Å; nearest metal Zn at 3.03 Å", "from_the_defect_Å": 2.63, "in_the_perfect_film": "O at 2.04, 2.09, 2.10, 2.10 and 2.42 Å; nearest metal Zn at 3.04 Å", "moved_from_there_Å": 0.11, "initial-state_shift_in_r²SCAN_eV": 0.01, "of_which_the_change_from_the_perfect_film_eV": 0.34, "shift_with_the_hole_eV": {"r²SCAN": 0.12, "LAK": 0.05, "HSE06": 0.14}}], "other_atoms_within_4_Å": {"columns": "the atom (and its neighbours), its distance from the defect in Å, its initial-state shift in r²SCAN, and the change in that from the perfect film, in eV", "rows": ["O 110 (InGaZn) 2.00 0.04 0.18", "Ga 34 (4 O) 2.34 0.44 0.32", "Zn 63 (4 O) 2.47 -0.11 0.13", "O 148 (In2Zn2) 2.57 0.02 0.34", "O 150 (InGa2) 2.78 0.46 0.38", "Ga 29 (4 O) 2.79 0.07 0.31", "O 149 (Ga3) 3.21 0.36 0.07", "O 144 (InZn3) 3.35 0.21 -0.06", "Zn 67 (4 O, was 3 O) 3.43 0.18 -0.15", "O 97 (In2Zn) 3.64 -0.45 0.11", "O 137 (InGa2) 3.82 0.44 -0.04", "O 139 (InGaZn) 3.87 -0.03 0.14", "O 132 (InGaZn) 3.94 0.17 0.23"]}, "initial-state_shifts_in_r²SCAN_of_the_cell's_95_O_other_than_a_hydroxyl's": {"mean_change_from_the_perfect_film_of_the_9_within_4_Å_eV": 0.15, "greatest_eV": {"here": 0.74, "at_the_same_sites_in_the_perfect_film": 0.74}, "number_over_+0.8_eV": {"here": 0, "at_the_same_sites_in_the_perfect_film": 0}}, "rough_addition_to_the_shifts_beside_the_defect_if_it_were_alone,_with_no_background_or_free_carriers,_as_a_point_charge_in_the_film's_calculated_static_permittivity_eV": 0.25, "mean_seconds_for_one_hole_on_16_vCPUs,_with_the_last_two_starting_from_r²SCAN's_orbitals": {"the start in PBEsol": 363, "r²SCAN": 599, "LAK": 552, "HSE06": 2678}, "run_times": ["r²SCAN ground state, with core levels and field gradients, in VASP, 2 runs (168 to 169 atoms): 594 to 1,159 s each on 16 vCPUs (AMD EPYC, Intel Xeon).", "single points with a core hole in r²SCAN, then LAK, then HSE06, in VASP, 2 runs (169 atoms): 4,184 to 4,205 s each on 16 vCPUs (AMD EPYC).", "LAK ground state, with core levels and field gradients, in VASP (169 atoms): 711 s on 16 vCPUs (Intel Xeon).", "HSE06 ground state, with core levels and field gradients, in VASP (169 atoms): 2,621 s on 16 vCPUs (Intel Xeon)."]}